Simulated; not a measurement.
{"material": "amorphous Nb₀.₉Sc₀.₁O₂.₄ on GaN", "family": "amorphous insulators on GaN and silicon carbide", "design": {"channel": "GaN", "host": "Nb", "guest": "Sc", "share": 0.1, "nitrogen": 0}, "what": "one periodic stack of amorphous Nb₀.₉Sc₀.₁O₂.₄ and GaN(0001), with two interfaces", "formula": "Ga120Nb27Sc3H18N120O81", "method": "Quenched from the melt with the learned potential PET-MAD, and partly relaxed in r²SCAN with the channel's inner planes held. The barriers use this stack's line-up, HSE06 edges for the channel, and dielectric-dependent PBE0 edges for the vibrating glass. The channel is two mirrored halves, whose backs are capped with hydrogen and face each other across a gap.", "check_against_measurements": {"summary": "Barriers for holes were compared with 18 photoemission values from three groups, mostly of simple oxides on GaN. A change of insulator within one group's values was 0.63 eV off, against 1.03 eV for predicting no change, but among the metal oxides alone it was hardly better than predicting no change. Barriers for electrons failed the same check (1.6 eV off, no better than no change), and oxynitrides, the interface's own dipole and the other properties are unchecked.", "properties": {"barrier for holes": {"bar": "missed, with an error in a change of 0.63 eV, where 0.5 was allowed and predicting no change gives 1.03", "least_change_taken_as_resolved": "0.65 eV"}}, "failed": {"barrier for electrons": "an error in a change of 1.63 eV, against a bar of 0.50 and 1.60 for predicting no change"}}, "known_limit": "Against 12 measured cases on GaN and SiC, ten of this method's conduction edges were within about 0.8 eV, as often high as low. MgO's was about 3 eV too low, and that of an oxide of Al and Ti 1.5 eV too high. So a change in the barrier for electrons between insulators was no better than predicting none.", "caveats": ["By our own rule, a cell is partly crystallised if its cations' strongest Bragg peak is over half a perfect crystal's. Glassy ones have 0.15 to 0.4 of it, and some lie between.", "The hybrid's gaps of these glasses can miss those of real films by about 2 eV either way. Silica's is 9.9 eV against a measured 8.9 (Afanas'ev and Stesmans, 2000), and MgO's barriers on GaN are 2.3 eV for holes and 0.1 for electrons, against a measured 1.2 and 2.8 (Supardan and colleagues, 2019)."], "quench_ps": 13.8, "partly_crystallised": false, "strongest_bragg_peak_of_the_cations": 0.3, "barriers_ev": {"electrons": 1.364, "holes": 0.909}, "r2scan_gap_at_one_k_point_ev": 2.347, "largest_force_left_ev_angstrom": 0.104, "structure_from_learned_potential": {"lattice_angstrom": [[9.567, 5.524, 0.0], [-9.567, 5.524, 0.0], [0.0, 0.0, 50.223]], "sites_fractional": [["Ga", 0.9979, 0.501, 0.5579], ["Ga", 0.1653, 0.8356, 0.5524], ["Ga", 0.9979, 0.0054, 0.5619], ["Ga", 0.1676, 0.3336, 0.5564], ["Ga", 0.334, 0.6701, 0.5611], ["Ga", 0.3345, 0.1743, 0.5593], ["Ga", 0.5005, 0.5027, 0.5585], ["Ga", 0.6662, 0.8337, 0.5589], ["Ga", 0.502, 0.0029, 0.5579], ["Ga", 0.668, 0.3367, 0.5569], ["Ga", 0.829, 0.6683, 0.56], ["Ga", 0.834, 0.1682, 0.5574], ["N", 0.167, 0.6686, 0.5462], ["N", 0.3334, 0.0044, 0.5466], ["N", 0.1656, 0.1643, 0.546], ["N", 0.3342, 0.505, 0.5465], ["N", 0.4987, 0.8345, 0.5465], ["N", 0.5004, 0.3361, 0.545], ["N", 0.6658, 0.6687, 0.5454], ["N", 0.8315, 0.0004, 0.5457], ["N", 0.6675, 0.1694, 0.5455], ["N", 0.8343, 0.5057, 0.546], ["N", 0.9978, 0.8362, 0.5473], ["N", 1.0, 0.3359, 0.5447], ["Ga", 0.1672, 0.6652, 0.5066], ["Ga", 0.335, 0.0025, 0.5065], ["Ga", 0.166, 0.1653, 0.5072], ["Ga", 0.3342, 0.5012, 0.5073], ["Ga", 0.5001, 0.8329, 0.5074], ["Ga", 0.4999, 0.334, 0.5067], ["Ga", 0.6664, 0.6669, 0.507], ["Ga", 0.8331, 0.9996, 0.5072], ["Ga", 0.6674, 0.1672, 0.5066], ["Ga", 0.8336, 0.5013, 0.507], ["Ga", 0.9974, 0.8339, 0.5071], ["Ga", 0.9997, 0.3331, 0.5064], ["N", 0.0, 0.5, 0.4942], ["N", 0.1667, 0.8333, 0.4942], ["N", 0.0, 0.0, 0.4942], ["N", 0.1667, 0.3333, 0.4942], ["N", 0.3333, 0.6667, 0.4942], ["N", 0.3333, 0.1667, 0.4942], ["N", 0.5, 0.5, 0.4942], ["N", 0.6667, 0.8333, 0.4942], ["N", 0.5, 0.0, 0.4942], ["N", 0.6667, 0.3333, 0.4942], ["N", 0.8333, 0.6667, 0.4942], ["N", 0.8333, 0.1667, 0.4942], ["Ga", 0.0, 0.5, 0.4552], ["Ga", 0.1667, 0.8333, 0.4552], ["Ga", 0.0, 0.0, 0.4552], ["Ga", 0.1667, 0.3333, 0.4552], ["Ga", 0.3333, 0.6667, 0.4552], ["Ga", 0.3333, 0.1667, 0.4552], ["Ga", 0.5, 0.5, 0.4552], ["Ga", 0.6667, 0.8333, 0.4552], ["Ga", 0.5, 0.0, 0.4552], ["Ga", 0.6667, 0.3333, 0.4552], ["Ga", 0.8333, 0.6667, 0.4552], ["Ga", 0.8333, 0.1667, 0.4552], ["N", 0.1667, 0.6667, 0.4425], ["N", 0.3333, 1.0, 0.4425], ["N", 0.1667, 0.1667, 0.4425], ["N", 0.3333, 0.5, 0.4425], ["N", 0.5, 0.8333, 0.4425], ["N", 0.5, 0.3333, 0.4425], ["N", 0.6667, 0.6667, 0.4425], ["N", 0.8333, 1.0, 0.4425], ["N", 0.6667, 0.1667, 0.4425], ["N", 0.8333, 0.5, 0.4425], ["N", 0.0, 0.8333, 0.4425], ["N", 1.0, 0.3333, 0.4425], ["Ga", 0.1667, 0.6667, 0.4035], ["Ga", 0.3333, 1.0, 0.4035], ["Ga", 0.1667, 0.1667, 0.4035], ["Ga", 0.3333, 0.5, 0.4035], ["Ga", 0.5, 0.8333, 0.4035], ["Ga", 0.5, 0.3333, 0.4035], ["Ga", 0.6667, 0.6667, 0.4035], ["Ga", 0.8333, 1.0, 0.4035], ["Ga", 0.6667, 0.1667, 0.4035], ["Ga", 0.8333, 0.5, 0.4035], ["Ga", 0.0, 0.8333, 0.4035], ["Ga", 1.0, 0.3333, 0.4035], ["N", 0.0, 0.5, 0.3908], ["N", 0.1667, 0.8333, 0.3908], ["N", 0.0, 0.0, 0.3908], ["N", 0.1667, 0.3333, 0.3908], ["N", 0.3333, 0.6667, 0.3908], ["N", 0.3333, 0.1667, 0.3908], ["N", 0.5, 0.5, 0.3908], ["N", 0.6667, 0.8333, 0.3908], ["N", 0.5, 0.0, 0.3908], ["N", 0.6667, 0.3333, 0.3908], ["N", 0.8333, 0.6667, 0.3908], ["N", 0.8333, 0.1667, 0.3908], ["Ga", 0.0, 0.5, 0.3518], ["Ga", 0.1667, 0.8333, 0.3518], ["Ga", 0.0, 0.0, 0.3518], ["Ga", 0.1667, 0.3333, 0.3518], ["Ga", 0.3333, 0.6667, 0.3518], ["Ga", 0.3333, 0.1667, 0.3518], ["Ga", 0.5, 0.5, 0.3518], ["Ga", 0.6667, 0.8333, 0.3518], ["Ga", 0.5, 0.0, 0.3518], ["Ga", 0.6667, 0.3333, 0.3518], ["Ga", 0.8333, 0.6667, 0.3518], ["Ga", 0.8333, 0.1667, 0.3518], ["N", 0.1667, 0.6667, 0.3391], ["N", 0.3333, 1.0, 0.3391], ["N", 0.1667, 0.1667, 0.3391], ["N", 0.3333, 0.5, 0.3391], ["N", 0.5, 0.8333, 0.3391], ["N", 0.5, 0.3333, 0.3391], ["N", 0.6667, 0.6667, 0.3391], ["N", 0.8333, 1.0, 0.3391], ["N", 0.6667, 0.1667, 0.3391], ["N", 0.8333, 0.5, 0.3391], ["N", 0.0, 0.8333, 0.3391], ["N", 1.0, 0.3333, 0.3391], ["H", 0.3333, 1.0, 0.3188], ["H", 0.1667, 0.1667, 0.3188], ["H", 0.3333, 0.5, 0.3188], ["H", 0.5, 0.8333, 0.3188], ["H", 0.6667, 0.6667, 0.3188], ["H", 0.6667, 0.1667, 0.3188], ["H", 0.8333, 0.5, 0.3188], ["H", 0.0, 0.8333, 0.3188], ["H", 1.0, 0.3333, 0.3188], ["Ga", 0.9983, 0.4999, 0.0004], ["Ga", 0.1685, 0.8328, 0.003], ["Ga", 0.0049, 0.0045, 0.0005], ["Ga", 0.1682, 0.3406, 0.9994], ["Ga", 0.3337, 0.67, 0.9977], ["Ga", 0.3366, 0.1686, 0.0008], ["Ga", 0.5057, 0.504, 0.0007], ["Ga", 0.6712, 0.8349, 0.0006], ["Ga", 0.4963, 0.9959, 0.001], ["Ga", 0.6652, 0.3327, 0.0015], ["Ga", 0.8379, 0.6699, 0.0011], ["Ga", 0.832, 0.1668, 0.0001], ["N", 0.1666, 0.6637, 0.0132], ["N", 0.3329, 0.0012, 0.0142], ["N", 0.1705, 0.1738, 0.0119], ["N", 0.3384, 0.5058, 0.0118], ["N", 0.5019, 0.8308, 0.0125], ["N", 0.5013, 0.3368, 0.0135], ["N", 0.6714, 0.6692, 0.0138], ["N", 0.8374, 0.0035, 0.0123], ["N", 0.6638, 0.1633, 0.0131], ["N", 0.8329, 0.5011, 0.0131], ["N", 0.0024, 0.8369, 0.0137], ["N", 0.9983, 0.3329, 0.013], ["Ga", 0.167, 0.6655, 0.0519], ["Ga", 0.3337, 0.0005, 0.0524], ["Ga", 0.1675, 0.1682, 0.0513], ["Ga", 0.3342, 0.5013, 0.051], ["Ga", 0.4998, 0.8321, 0.0514], ["Ga", 0.5003, 0.3341, 0.052], ["Ga", 0.6674, 0.6669, 0.052], ["Ga", 0.8339, 0.0007, 0.0515], ["Ga", 0.6663, 0.1658, 0.0518], ["Ga", 0.8337, 0.5004, 0.0519], ["Ga", 1.0, 0.8338, 0.0522], ["Ga", 0.9999, 0.3331, 0.0516], ["N", 0.0, 0.5, 0.0645], ["N", 0.1667, 0.8333, 0.0645], ["N", 0.0, 0.0, 0.0645], ["N", 0.1667, 0.3333, 0.0645], ["N", 0.3333, 0.6667, 0.0645], ["N", 0.3333, 0.1667, 0.0645], ["N", 0.5, 0.5, 0.0645], ["N", 0.6667, 0.8333, 0.0645], ["N", 0.5, 0.0, 0.0645], ["N", 0.6667, 0.3333, 0.0645], ["N", 0.8333, 0.6667, 0.0645], ["N", 0.8333, 0.1667, 0.0645], ["Ga", 0.0, 0.5, 0.1034], ["Ga", 0.1667, 0.8333, 0.1034], ["Ga", 0.0, 0.0, 0.1034], ["Ga", 0.1667, 0.3333, 0.1034], ["Ga", 0.3333, 0.6667, 0.1034], ["Ga", 0.3333, 0.1667, 0.1034], ["Ga", 0.5, 0.5, 0.1034], ["Ga", 0.6667, 0.8333, 0.1034], ["Ga", 0.5, 0.0, 0.1034], ["Ga", 0.6667, 0.3333, 0.1034], ["Ga", 0.8333, 0.6667, 0.1034], ["Ga", 0.8333, 0.1667, 0.1034], ["N", 0.1667, 0.6667, 0.1162], ["N", 0.3333, 1.0, 0.1162], ["N", 0.1667, 0.1667, 0.1162], ["N", 0.3333, 0.5, 0.1162], ["N", 0.5, 0.8333, 0.1162], ["N", 0.5, 0.3333, 0.1162], ["N", 0.6667, 0.6667, 0.1162], ["N", 0.8333, 1.0, 0.1162], ["N", 0.6667, 0.1667, 0.1162], ["N", 0.8333, 0.5, 0.1162], ["N", 0.0, 0.8333, 0.1162], ["N", 1.0, 0.3333, 0.1162], ["Ga", 0.1667, 0.6667, 0.1551], ["Ga", 0.3333, 1.0, 0.1551], ["Ga", 0.1667, 0.1667, 0.1551], ["Ga", 0.3333, 0.5, 0.1551], ["Ga", 0.5, 0.8333, 0.1551], ["Ga", 0.5, 0.3333, 0.1551], ["Ga", 0.6667, 0.6667, 0.1551], ["Ga", 0.8333, 1.0, 0.1551], ["Ga", 0.6667, 0.1667, 0.1551], ["Ga", 0.8333, 0.5, 0.1551], ["Ga", 0.0, 0.8333, 0.1551], ["Ga", 1.0, 0.3333, 0.1551], ["N", 0.0, 0.5, 0.1679], ["N", 0.1667, 0.8333, 0.1679], ["N", 0.0, 0.0, 0.1679], ["N", 0.1667, 0.3333, 0.1679], ["N", 0.3333, 0.6667, 0.1679], ["N", 0.3333, 0.1667, 0.1679], ["N", 0.5, 0.5, 0.1679], ["N", 0.6667, 0.8333, 0.1679], ["N", 0.5, 0.0, 0.1679], ["N", 0.6667, 0.3333, 0.1679], ["N", 0.8333, 0.6667, 0.1679], ["N", 0.8333, 0.1667, 0.1679], ["Ga", 0.0, 0.5, 0.2069], ["Ga", 0.1667, 0.8333, 0.2069], ["Ga", 0.0, 0.0, 0.2069], ["Ga", 0.1667, 0.3333, 0.2069], ["Ga", 0.3333, 0.6667, 0.2069], ["Ga", 0.3333, 0.1667, 0.2069], ["Ga", 0.5, 0.5, 0.2069], ["Ga", 0.6667, 0.8333, 0.2069], ["Ga", 0.5, 0.0, 0.2069], ["Ga", 0.6667, 0.3333, 0.2069], ["Ga", 0.8333, 0.6667, 0.2069], ["Ga", 0.8333, 0.1667, 0.2069], ["N", 0.1667, 0.6667, 0.2196], ["N", 0.3333, 1.0, 0.2196], ["N", 0.1667, 0.1667, 0.2196], ["N", 0.3333, 0.5, 0.2196], ["N", 0.5, 0.8333, 0.2196], ["N", 0.5, 0.3333, 0.2196], ["N", 0.6667, 0.6667, 0.2196], ["N", 0.8333, 1.0, 0.2196], ["N", 0.6667, 0.1667, 0.2196], ["N", 0.8333, 0.5, 0.2196], ["N", 0.0, 0.8333, 0.2196], ["N", 1.0, 0.3333, 0.2196], ["H", 0.3333, 1.0, 0.2399], ["H", 0.1667, 0.1667, 0.2399], ["H", 0.3333, 0.5, 0.2399], ["H", 0.5, 0.8333, 0.2399], ["H", 0.6667, 0.6667, 0.2399], ["H", 0.6667, 0.1667, 0.2399], ["H", 0.8333, 0.5, 0.2399], ["H", 0.0, 0.8333, 0.2399], ["H", 1.0, 0.3333, 0.2399], ["O", 0.9665, 0.0803, 0.8532], ["O", 0.8607, 0.6863, 0.7642], ["Nb", 0.3408, 0.675, 0.6347], ["O", 0.8863, 0.5749, 0.8145], ["Nb", 0.5215, 0.0367, 0.6302], ["O", 0.1699, 0.3738, 0.8151], ["Sc", 0.9134, 0.8684, 0.6761], ["O", 0.8597, 0.697, 0.9637], ["O", 0.6728, 0.2538, 0.8292], ["Nb", 0.6848, 0.6784, 0.9442], ["Nb", 0.3165, 0.8559, 0.939], ["Nb", 0.0154, 0.3402, 0.6099], ["O", 0.698, 0.8246, 0.9645], ["O", 0.512, 0.2002, 0.6402], ["O", 0.807, 0.4925, 0.7199], ["O", 0.9902, 0.4791, 0.5943], ["O", 0.5536, 0.7983, 0.8655], ["Nb", 0.7527, 0.5056, 0.754], ["O", 0.9882, 0.4333, 0.8402], ["O", 0.2969, 0.5169, 0.9151], ["O", 0.1697, 0.3918, 0.9645], ["O", 0.4927, 0.2502, 0.8675], ["O", 0.1809, 0.4838, 0.6318], ["O", 0.0308, 0.7244, 0.8803], ["Nb", 0.5084, 0.214, 0.9384], ["O", 0.3267, 0.6881, 0.5971], ["O", 0.0015, 0.7576, 0.6668], ["O", 0.3785, 0.1754, 0.9655], ["O", 0.5041, 0.0202, 0.5941], ["O", 0.297, 0.2729, 0.7191], ["O", 0.1843, 0.9162, 0.9214], ["O", 0.3421, 0.9495, 0.8675], ["O", 0.0022, 0.0613, 0.6897], ["O", 0.3881, 0.803, 0.9055], ["Nb", 0.5611, 0.4183, 0.8854], ["O", 0.263, 0.6195, 0.8682], ["O", 0.3638, 0.1182, 0.8192], ["Nb", 0.5446, 0.8205, 0.8295], ["O", 0.3771, 0.8643, 0.6422], ["O", 0.3658, 0.2155, 0.5952], ["O", 0.739, 0.5114, 0.8673], ["O", 0.255, 0.2796, 0.7773], ["O", 0.3928, 0.6567, 0.8184], ["O", 0.8042, 0.6719, 0.5963], ["Nb", 0.8483, 0.6888, 0.8843], ["O", 0.1138, 0.3424, 0.697], ["O", 0.7887, 0.8277, 0.6427], ["Sc", 0.037, 0.8346, 0.7456], ["O", 0.8146, 0.7938, 0.8618], ["O", 0.5547, 0.5335, 0.9643], ["O", 0.9709, 0.0038, 0.597], ["O", 0.9743, 0.4843, 0.9636], ["O", 0.449, 0.9507, 0.9661], ["O", 0.9117, 0.2658, 0.7972], ["O", 0.8885, 0.8105, 0.9181], ["O", 0.701, 0.5665, 0.9123], ["O", 0.9917, 0.3718, 0.9203], ["Nb", 0.0979, 0.175, 0.7188], ["O", 0.513, 0.9673, 0.8255], ["O", 0.1319, 0.8295, 0.7792], ["Nb", 0.1821, 0.5375, 0.8274], ["O", 0.3011, 0.6793, 0.9611], ["O", 0.7203, 0.8678, 0.8164], ["Nb", 0.9616, 0.6457, 0.6971], ["O", 0.6702, 0.3201, 0.9651], ["Nb", 0.911, 0.9443, 0.8314], ["Nb", 0.4388, 0.6615, 0.893], ["O", 0.0912, 0.029, 0.7386], ["Nb", 0.0944, 0.4395, 0.6699], ["Nb", 0.0322, 0.8624, 0.9442], ["O", 0.8814, 0.7615, 0.7096], ["O", 0.5182, 0.5034, 0.5952], ["Nb", 0.8432, 0.3759, 0.814], ["O", 0.5629, 0.4589, 0.7552], ["O", 0.025, 0.2301, 0.7489], ["Nb", 0.6731, 0.6692, 0.62], ["O", 0.1487, 0.3171, 0.5926], ["O", 0.6796, 0.0399, 0.6389], ["O", 0.4399, 0.0449, 0.9221], ["O", 0.7812, 0.3913, 0.7768], ["O", 0.6666, 0.824, 0.5958], ["O", 0.8179, 0.1731, 0.9631], ["O", 0.5803, 0.7177, 0.9175], ["Nb", 0.5272, 0.3391, 0.6143], ["O", 0.1226, 0.5859, 0.7977], ["O", 0.1576, 0.8202, 0.9662], ["Sc", 0.8148, 0.9926, 0.6162], ["Nb", 0.3863, 0.2866, 0.7529], ["O", 0.1558, 0.6709, 0.9211], ["Nb", 0.4735, 0.109, 0.8415], ["Nb", 0.0636, 0.735, 0.8101], ["O", 0.9617, 0.4866, 0.679], ["Nb", 0.1613, 0.5088, 0.9382], ["O", 0.0319, 0.867, 0.8284], ["O", 0.102, 0.732, 0.7208], ["O", 0.4189, 0.1518, 0.7569], ["O", 0.4648, 0.3261, 0.9177], ["O", 0.0383, 0.0043, 0.9638], ["O", 0.4989, 0.6678, 0.6374], ["Nb", 0.0626, 0.235, 0.7865], ["O", 0.258, 0.6197, 0.6713], ["O", 0.6958, 0.2808, 0.9182], ["O", 0.9683, 0.2769, 0.6454], ["O", 0.6649, 0.3446, 0.5939], ["Nb", 0.8367, 0.3206, 0.9429], ["O", 0.9903, 0.0551, 0.7979], ["O", 0.8489, 0.1758, 0.5945], ["Nb", 0.2239, 0.7681, 0.8781], ["O", 0.4729, 0.5163, 0.8757], ["O", 0.6245, 0.5022, 0.6388], ["O", 0.1835, 0.7353, 0.8385]]}, "structure_after_r2scan": {"lattice_angstrom": [[9.567, 5.524, 0.0], [-9.567, 5.524, 0.0], [0.0, 0.0, 50.223]], "sites_fractional": [["Ga", 0.9956, 0.4978, 0.5575], ["Ga", 0.1658, 0.8337, 0.553], ["Ga", 0.9986, 0.0033, 0.5615], ["Ga", 0.1682, 0.3338, 0.5571], ["Ga", 0.3344, 0.6678, 0.5609], ["Ga", 0.3349, 0.1726, 0.5596], ["Ga", 0.5013, 0.5, 0.5584], ["Ga", 0.6666, 0.8318, 0.559], ["Ga", 0.5024, 0.0006, 0.5583], ["Ga", 0.668, 0.3347, 0.5568], ["Ga", 0.8291, 0.6662, 0.5597], ["Ga", 0.8345, 0.1661, 0.5579], ["N", 0.1665, 0.6661, 0.5463], ["N", 0.334, 0.0027, 0.5467], ["N", 0.1667, 0.1652, 0.5462], ["N", 0.3352, 0.5032, 0.5464], ["N", 0.4991, 0.8329, 0.5464], ["N", 0.5006, 0.3336, 0.5449], ["N", 0.6659, 0.6669, 0.5453], ["N", 0.8321, 0.9989, 0.5457], ["N", 0.6678, 0.1672, 0.5456], ["N", 0.8329, 0.5036, 0.5454], ["N", 0.9983, 0.8343, 0.547], ["N", 0.0003, 0.3334, 0.5447], ["Ga", 0.1672, 0.665, 0.5067], ["Ga", 0.3351, 0.0024, 0.5068], ["Ga", 0.1662, 0.1658, 0.5075], ["Ga", 0.3341, 0.5008, 0.5074], ["Ga", 0.5003, 0.8328, 0.5075], ["Ga", 0.4999, 0.3338, 0.5067], ["Ga", 0.6664, 0.6667, 0.5071], ["Ga", 0.8331, 0.9996, 0.5073], ["Ga", 0.6675, 0.1669, 0.5069], ["Ga", 0.8331, 0.501, 0.5069], ["Ga", 0.9975, 0.8337, 0.5072], ["Ga", 0.9998, 0.3327, 0.5065], ["N", 0.0, 0.5, 0.4942], ["N", 0.1667, 0.8333, 0.4942], ["N", 0.0, 0.0, 0.4942], ["N", 0.1667, 0.3333, 0.4942], ["N", 0.3333, 0.6667, 0.4942], ["N", 0.3333, 0.1667, 0.4942], ["N", 0.5, 0.5, 0.4942], ["N", 0.6667, 0.8333, 0.4942], ["N", 0.5, 0.0, 0.4942], ["N", 0.6667, 0.3333, 0.4942], ["N", 0.8333, 0.6667, 0.4942], ["N", 0.8333, 0.1667, 0.4942], ["Ga", 0.0, 0.5, 0.4552], ["Ga", 0.1667, 0.8333, 0.4552], ["Ga", 0.0, 0.0, 0.4552], ["Ga", 0.1667, 0.3333, 0.4552], ["Ga", 0.3333, 0.6667, 0.4552], ["Ga", 0.3333, 0.1667, 0.4552], ["Ga", 0.5, 0.5, 0.4552], ["Ga", 0.6667, 0.8333, 0.4552], ["Ga", 0.5, 0.0, 0.4552], ["Ga", 0.6667, 0.3333, 0.4552], ["Ga", 0.8333, 0.6667, 0.4552], ["Ga", 0.8333, 0.1667, 0.4552], ["N", 0.1667, 0.6667, 0.4425], ["N", 0.3333, 1.0, 0.4425], ["N", 0.1667, 0.1667, 0.4425], ["N", 0.3333, 0.5, 0.4425], ["N", 0.5, 0.8333, 0.4425], ["N", 0.5, 0.3333, 0.4425], ["N", 0.6667, 0.6667, 0.4425], ["N", 0.8333, 1.0, 0.4425], ["N", 0.6667, 0.1667, 0.4425], ["N", 0.8333, 0.5, 0.4425], ["N", 0.0, 0.8333, 0.4425], ["N", 1.0, 0.3333, 0.4425], ["Ga", 0.1667, 0.6667, 0.4035], ["Ga", 0.3333, 1.0, 0.4035], ["Ga", 0.1667, 0.1667, 0.4035], ["Ga", 0.3333, 0.5, 0.4035], ["Ga", 0.5, 0.8333, 0.4035], ["Ga", 0.5, 0.3333, 0.4035], ["Ga", 0.6667, 0.6667, 0.4035], ["Ga", 0.8333, 1.0, 0.4035], ["Ga", 0.6667, 0.1667, 0.4035], ["Ga", 0.8333, 0.5, 0.4035], ["Ga", 0.0, 0.8333, 0.4035], ["Ga", 1.0, 0.3333, 0.4035], ["N", 0.0, 0.5, 0.3908], ["N", 0.1667, 0.8333, 0.3908], ["N", 0.0, 0.0, 0.3908], ["N", 0.1667, 0.3333, 0.3908], ["N", 0.3333, 0.6667, 0.3908], ["N", 0.3333, 0.1667, 0.3908], ["N", 0.5, 0.5, 0.3908], ["N", 0.6667, 0.8333, 0.3908], ["N", 0.5, 0.0, 0.3908], ["N", 0.6667, 0.3333, 0.3908], ["N", 0.8333, 0.6667, 0.3908], ["N", 0.8333, 0.1667, 0.3908], ["Ga", 0.0, 0.5, 0.3518], ["Ga", 0.1667, 0.8333, 0.3518], ["Ga", 0.0, 0.0, 0.3518], ["Ga", 0.1667, 0.3333, 0.3518], ["Ga", 0.3333, 0.6667, 0.3518], ["Ga", 0.3333, 0.1667, 0.3518], ["Ga", 0.5, 0.5, 0.3518], ["Ga", 0.6667, 0.8333, 0.3518], ["Ga", 0.5, 0.0, 0.3518], ["Ga", 0.6667, 0.3333, 0.3518], ["Ga", 0.8333, 0.6667, 0.3518], ["Ga", 0.8333, 0.1667, 0.3518], ["N", 0.1667, 0.6667, 0.3391], ["N", 0.3333, 1.0, 0.3391], ["N", 0.1667, 0.1667, 0.3391], ["N", 0.3333, 0.5, 0.3391], ["N", 0.5, 0.8333, 0.3391], ["N", 0.5, 0.3333, 0.3391], ["N", 0.6667, 0.6667, 0.3391], ["N", 0.8333, 1.0, 0.3391], ["N", 0.6667, 0.1667, 0.3391], ["N", 0.8333, 0.5, 0.3391], ["N", 0.0, 0.8333, 0.3391], ["N", 1.0, 0.3333, 0.3391], ["H", 0.3333, 1.0, 0.3188], ["H", 0.1667, 0.1667, 0.3188], ["H", 0.3333, 0.5, 0.3188], ["H", 0.5, 0.8333, 0.3188], ["H", 0.6667, 0.6667, 0.3188], ["H", 0.6667, 0.1667, 0.3188], ["H", 0.8333, 0.5, 0.3188], ["H", 0.0, 0.8333, 0.3188], ["H", 1.0, 0.3333, 0.3188], ["Ga", 0.9964, 0.497, 0.0001], ["Ga", 0.1666, 0.8305, 0.0027], ["Ga", 0.0039, 0.0023, 0.0001], ["Ga", 0.167, 0.3382, 0.9994], ["Ga", 0.3315, 0.6675, 0.9975], ["Ga", 0.3357, 0.1664, 0.0005], ["Ga", 0.5046, 0.5022, 0.0003], ["Ga", 0.6697, 0.8328, 0.0001], ["Ga", 0.4941, 0.9932, 0.0004], ["Ga", 0.6642, 0.3304, 0.0011], ["Ga", 0.8364, 0.6678, 0.0007], ["Ga", 0.8308, 0.1644, 0.0003], ["N", 0.1649, 0.6616, 0.013], ["N", 0.3315, 0.9987, 0.014], ["N", 0.1695, 0.1713, 0.0118], ["N", 0.3374, 0.504, 0.0116], ["N", 0.5006, 0.8288, 0.0122], ["N", 0.5004, 0.3349, 0.0132], ["N", 0.6705, 0.6676, 0.0135], ["N", 0.8363, 0.0008, 0.0122], ["N", 0.6621, 0.1608, 0.0129], ["N", 0.8316, 0.4991, 0.0129], ["N", 0.0009, 0.835, 0.0136], ["N", 0.9972, 0.331, 0.013], ["Ga", 0.1668, 0.6653, 0.0517], ["Ga", 0.3335, 0.0002, 0.0522], ["Ga", 0.1673, 0.1678, 0.0512], ["Ga", 0.3342, 0.5013, 0.0509], ["Ga", 0.4997, 0.832, 0.0512], ["Ga", 0.5002, 0.334, 0.0518], ["Ga", 0.6672, 0.6667, 0.0518], ["Ga", 0.8337, 0.0002, 0.0514], ["Ga", 0.6659, 0.1655, 0.0517], ["Ga", 0.8334, 0.5002, 0.0517], ["Ga", 0.9998, 0.8336, 0.0521], ["Ga", 0.9997, 0.3331, 0.0516], ["N", 0.0, 0.5, 0.0645], ["N", 0.1667, 0.8333, 0.0645], ["N", 0.0, 0.0, 0.0645], ["N", 0.1667, 0.3333, 0.0645], ["N", 0.3333, 0.6667, 0.0645], ["N", 0.3333, 0.1667, 0.0645], ["N", 0.5, 0.5, 0.0645], ["N", 0.6667, 0.8333, 0.0645], ["N", 0.5, 0.0, 0.0645], ["N", 0.6667, 0.3333, 0.0645], ["N", 0.8333, 0.6667, 0.0645], ["N", 0.8333, 0.1667, 0.0645], ["Ga", 0.0, 0.5, 0.1034], ["Ga", 0.1667, 0.8333, 0.1034], ["Ga", 0.0, 0.0, 0.1034], ["Ga", 0.1667, 0.3333, 0.1034], ["Ga", 0.3333, 0.6667, 0.1034], ["Ga", 0.3333, 0.1667, 0.1034], ["Ga", 0.5, 0.5, 0.1034], ["Ga", 0.6667, 0.8333, 0.1034], ["Ga", 0.5, 0.0, 0.1034], ["Ga", 0.6667, 0.3333, 0.1034], ["Ga", 0.8333, 0.6667, 0.1034], ["Ga", 0.8333, 0.1667, 0.1034], ["N", 0.1667, 0.6667, 0.1162], ["N", 0.3333, 1.0, 0.1162], ["N", 0.1667, 0.1667, 0.1162], ["N", 0.3333, 0.5, 0.1162], ["N", 0.5, 0.8333, 0.1162], ["N", 0.5, 0.3333, 0.1162], ["N", 0.6667, 0.6667, 0.1162], ["N", 0.8333, 1.0, 0.1162], ["N", 0.6667, 0.1667, 0.1162], ["N", 0.8333, 0.5, 0.1162], ["N", 0.0, 0.8333, 0.1162], ["N", 1.0, 0.3333, 0.1162], ["Ga", 0.1667, 0.6667, 0.1551], ["Ga", 0.3333, 1.0, 0.1551], ["Ga", 0.1667, 0.1667, 0.1551], ["Ga", 0.3333, 0.5, 0.1551], ["Ga", 0.5, 0.8333, 0.1551], ["Ga", 0.5, 0.3333, 0.1551], ["Ga", 0.6667, 0.6667, 0.1551], ["Ga", 0.8333, 1.0, 0.1551], ["Ga", 0.6667, 0.1667, 0.1551], ["Ga", 0.8333, 0.5, 0.1551], ["Ga", 0.0, 0.8333, 0.1551], ["Ga", 1.0, 0.3333, 0.1551], ["N", 0.0, 0.5, 0.1679], ["N", 0.1667, 0.8333, 0.1679], ["N", 0.0, 0.0, 0.1679], ["N", 0.1667, 0.3333, 0.1679], ["N", 0.3333, 0.6667, 0.1679], ["N", 0.3333, 0.1667, 0.1679], ["N", 0.5, 0.5, 0.1679], ["N", 0.6667, 0.8333, 0.1679], ["N", 0.5, 0.0, 0.1679], ["N", 0.6667, 0.3333, 0.1679], ["N", 0.8333, 0.6667, 0.1679], ["N", 0.8333, 0.1667, 0.1679], ["Ga", 0.0, 0.5, 0.2069], ["Ga", 0.1667, 0.8333, 0.2069], ["Ga", 0.0, 0.0, 0.2069], ["Ga", 0.1667, 0.3333, 0.2069], ["Ga", 0.3333, 0.6667, 0.2069], ["Ga", 0.3333, 0.1667, 0.2069], ["Ga", 0.5, 0.5, 0.2069], ["Ga", 0.6667, 0.8333, 0.2069], ["Ga", 0.5, 0.0, 0.2069], ["Ga", 0.6667, 0.3333, 0.2069], ["Ga", 0.8333, 0.6667, 0.2069], ["Ga", 0.8333, 0.1667, 0.2069], ["N", 0.1667, 0.6667, 0.2196], ["N", 0.3333, 1.0, 0.2196], ["N", 0.1667, 0.1667, 0.2196], ["N", 0.3333, 0.5, 0.2196], ["N", 0.5, 0.8333, 0.2196], ["N", 0.5, 0.3333, 0.2196], ["N", 0.6667, 0.6667, 0.2196], ["N", 0.8333, 1.0, 0.2196], ["N", 0.6667, 0.1667, 0.2196], ["N", 0.8333, 0.5, 0.2196], ["N", 0.0, 0.8333, 0.2196], ["N", 1.0, 0.3333, 0.2196], ["H", 0.3333, 1.0, 0.2399], ["H", 0.1667, 0.1667, 0.2399], ["H", 0.3333, 0.5, 0.2399], ["H", 0.5, 0.8333, 0.2399], ["H", 0.6667, 0.6667, 0.2399], ["H", 0.6667, 0.1667, 0.2399], ["H", 0.8333, 0.5, 0.2399], ["H", 0.0, 0.8333, 0.2399], ["H", 1.0, 0.3333, 0.2399], ["O", 0.9398, 0.0683, 0.8509], ["O", 0.8031, 0.6456, 0.7641], ["Nb", 0.3382, 0.667, 0.6346], ["O", 0.8681, 0.5579, 0.8165], ["Nb", 0.5234, 0.0269, 0.6307], ["O", 0.1576, 0.3588, 0.8128], ["Sc", 0.89, 0.8443, 0.6776], ["O", 0.8551, 0.6915, 0.9634], ["O", 0.6657, 0.2406, 0.8303], ["Nb", 0.6792, 0.6737, 0.9434], ["Nb", 0.3082, 0.8466, 0.9385], ["Nb", 0.012, 0.342, 0.6103], ["O", 0.6923, 0.8191, 0.964], ["O", 0.515, 0.19, 0.6399], ["O", 0.7784, 0.4633, 0.7193], ["O", 0.9695, 0.4662, 0.5931], ["O", 0.5365, 0.784, 0.8639], ["Nb", 0.7195, 0.4645, 0.7541], ["O", 0.9798, 0.4168, 0.8415], ["O", 0.2887, 0.5079, 0.9148], ["O", 0.1654, 0.3819, 0.9644], ["O", 0.4788, 0.2401, 0.8662], ["O", 0.1444, 0.511, 0.6318], ["O", 0.0214, 0.7108, 0.8798], ["Nb", 0.5031, 0.2031, 0.9382], ["O", 0.3289, 0.6829, 0.5968], ["O", 0.9759, 0.7317, 0.6687], ["O", 0.3733, 0.1677, 0.9651], ["O", 0.5027, 0.0095, 0.5946], ["O", 0.2739, 0.2257, 0.7192], ["O", 0.1755, 0.9029, 0.9207], ["O", 0.3312, 0.9367, 0.866], ["O", 0.9828, 0.0396, 0.6898], ["O", 0.3774, 0.7927, 0.9046], ["Nb", 0.5503, 0.406, 0.8847], ["O", 0.2528, 0.6059, 0.8679], ["O", 0.3627, 0.1084, 0.817], ["Nb", 0.5283, 0.8046, 0.8278], ["O", 0.38, 0.8534, 0.6437], ["O", 0.3657, 0.209, 0.5954], ["O", 0.7281, 0.4993, 0.8671], ["O", 0.2253, 0.2235, 0.7794], ["O", 0.3746, 0.6424, 0.8166], ["O", 0.8044, 0.6662, 0.5957], ["Nb", 0.8389, 0.6773, 0.8842], ["O", 0.1114, 0.3213, 0.6968], ["O", 0.7836, 0.8173, 0.6422], ["Sc", 0.9846, 0.8042, 0.7474], ["O", 0.8011, 0.7824, 0.8626], ["O", 0.5517, 0.5286, 0.9639], ["O", 0.9791, 0.0035, 0.5968], ["O", 0.9688, 0.4745, 0.9634], ["O", 0.4424, 0.9449, 0.9656], ["O", 0.8979, 0.2458, 0.7985], ["O", 0.8818, 0.8015, 0.9177], ["O", 0.6926, 0.5568, 0.912], ["O", 0.9854, 0.36, 0.9203], ["Nb", 0.0784, 0.1522, 0.7188], ["O", 0.5075, 0.9581, 0.824], ["O", 0.0875, 0.7985, 0.7794], ["Nb", 0.1687, 0.52, 0.8264], ["O", 0.2959, 0.6712, 0.961], ["O", 0.6999, 0.8367, 0.8156], ["Nb", 0.936, 0.6211, 0.6994], ["O", 0.6662, 0.3119, 0.9648], ["Nb", 0.8909, 0.9265, 0.8309], ["Nb", 0.4287, 0.6501, 0.8923], ["O", 0.0533, 0.0022, 0.7401], ["Nb", 0.099, 0.4288, 0.6707], ["Nb", 0.0253, 0.8551, 0.944], ["O", 0.8494, 0.7353, 0.7107], ["O", 0.5201, 0.4947, 0.5946], ["Nb", 0.8362, 0.3609, 0.815], ["O", 0.5235, 0.3808, 0.7561], ["O", 0.0132, 0.2203, 0.7489], ["Nb", 0.6704, 0.6596, 0.6194], ["O", 0.1562, 0.3359, 0.5935], ["O", 0.684, 0.0351, 0.6388], ["O", 0.4297, 0.0337, 0.9214], ["O", 0.7733, 0.3735, 0.7775], ["O", 0.6725, 0.8229, 0.5955], ["O", 0.8143, 0.1636, 0.9633], ["O", 0.5727, 0.7092, 0.9168], ["Nb", 0.5279, 0.3305, 0.6146], ["O", 0.0943, 0.5609, 0.7979], ["O", 0.15, 0.8127, 0.9661], ["Sc", 0.8224, 0.9874, 0.6165], ["Nb", 0.3444, 0.2133, 0.7538], ["O", 0.1475, 0.6597, 0.9217], ["Nb", 0.4657, 0.0974, 0.8406], ["Nb", 0.0421, 0.7171, 0.8118], ["O", 0.9771, 0.4828, 0.6827], ["Nb", 0.1539, 0.4981, 0.9384], ["O", 0.018, 0.8549, 0.8296], ["O", 0.0682, 0.7117, 0.724], ["O", 0.3645, 0.0695, 0.7552], ["O", 0.4605, 0.3156, 0.9175], ["O", 0.0328, 0.9982, 0.9634], ["O", 0.4938, 0.6509, 0.6343], ["Nb", 0.0444, 0.2104, 0.7859], ["O", 0.2821, 0.5872, 0.6713], ["O", 0.6881, 0.2644, 0.9181], ["O", 0.9821, 0.2691, 0.6455], ["O", 0.6632, 0.336, 0.5937], ["Nb", 0.8308, 0.3087, 0.9429], ["O", 0.9578, 0.0259, 0.7963], ["O", 0.8521, 0.1707, 0.5947], ["Nb", 0.2148, 0.756, 0.8772], ["O", 0.4637, 0.5064, 0.8753], ["O", 0.6264, 0.4939, 0.6385], ["O", 0.1747, 0.7204, 0.8378]]}, "definitions": "The barrier for holes is the channel's valence edge less the insulator's, and that for electrons is the insulator's conduction edge less the channel's. By our own rule, the glass's valence edge passes over one filled level for every 20 anions, which in oxides usually puts it 0.2 to 0.7 eV under the highest, and with nitrogen can put it further. Its conduction edge passes over up to as many empty levels that are spread over fewer than ten atoms.", "run_times": ["r²SCAN and HSE06 on the channel's crystal (4 atoms): 11 s on 16 vCPUs (Intel Xeon).", "melt, quench and vibrations of the glass with PET-MAD, 6 runs (102 atoms): 826 to 1,678 s each on 4 vCPUs (AMD EPYC, Intel Xeon).", "r²SCAN relaxation of the glass in the DFT code, 6 runs (102 atoms): 285 to 1,384 s each on 16 vCPUs (AMD EPYC, Intel Xeon).", "levels of the glass in the DFT code, once with HSE06 and twice with dielectric-dependent PBE0, 6 runs (102 atoms): 397 to 755 s each on 16 vCPUs (AMD EPYC, Intel Xeon).", "melt and quench of the insulator on the channel with PET-MAD, 10 runs (279 atoms): 1,166 to 1,823 s each on 16 vCPUs (AMD EPYC).", "r²SCAN relaxation of the stack in the DFT code, 10 runs (369 atoms): 502 to 1,402 s each on 16 vCPUs (AMD EPYC, Intel Xeon)."]}